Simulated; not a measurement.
{"material": "C2/m TaAs₂(10-1) on Fm-3m ZrB₁₂(111)", "family": "joints between two conductors", "design": {"substrate": "ZrB12", "film": "TaAs2", "fit": 1}, "method": "One abrupt interface between two stoichiometric slabs in vacuum, at 0 K, with the film strained to the substrate. Indices are on the axes of each space group's standard setting. Each crystal was relaxed beforehand in r²SCAN+rVV10 in VASP. The learned potential PET-MAD ranked its faces and endings, and with D3 chose the arrangement, and but for magnetic metals and some other magnets set the film's thinning and inner displacements and each slab's far face, which DFT holds as they are. r²SCAN+rVV10 in our DFT code (PAW, 480 eV, dipole correction) relaxed up to 6 Å on each side of the interface, and the same atoms of each slab alone, for up to three pairs of endings. The values are those of the pair with the highest work of separation less the cost of its two cuts, which is the potential's less what the bare slabs gain in DFT.", "check_against_measurements": {"summary": "The works were compared with published values for 30 pairs. The 6 pairs of solid elements, whose values rest on estimated surface energies, were 0.27 J/m² off (root mean square), but the 24 of a metal on a carbide, nitride or boride, mostly measured as liquid drops and then raised by 28% (the median by which the solid metals' calculated surface energies exceed their liquids' measured surface tensions), were 1.3 J/m² too high on average, and their differences hardly beat predicting none (1.15 against 1.26 J/m²). The work functions of 41 faces, nearly all of elements, were 0.31 eV off, and 0.11 eV too low on average. Works between other compounds, and the distance, are unchecked. About a fifth of the library was added after this comparison: most of its magnets, ordered alloys and semimetals, every crystal of over 24 atoms, and those with Pr, Nd or a noble gas.", "properties": {"work of separation": {"bar": "missed, with an error in a change of 1.18 J/m², against a bar of 0.45 and 1.44 for predicting no change", "least_change_taken_as_resolved": "1.45 J/m²"}, "contact potential": {"bar": "missed, with an error in a change of 0.41 eV, against a bar of 0.30 and 0.82 for predicting no change", "least_change_taken_as_resolved": "0.45 eV"}}}, "warnings": ["Nothing tests how far the two crystals would react in time, or whether this interface could be grown. Other faces, endings or oxygen contents can give very different values."], "caution": "Some of these results are doubtful; see the notes after them.", "substrate": {"formula": "ZrB12", "space_group": "Fm-3m", "lattice_lengths_A": [7.388, 7.388, 7.388], "face": "(111)", "cells_in_the_ending": 1, "outer_planes_before_relaxing": "B₃, Zr at 0.7 Å, B₃ at 1.4 Å, B₆ at 2.8 Å", "on_the_relaxed_bare_face": "each element's outermost atom lies at a depth of 0.0 Å for B and 0.8 Å for Zr", "bare_work_function_eV": 5.37}, "film": {"formula": "TaAs2", "space_group": "C2/m", "lattice_lengths_A": [9.348, 3.406, 7.78], "face": "(10-1)", "cells_in_the_ending": 1, "outer_planes_before_relaxing": "As, As at 0.6 Å, Ta at 1.2 Å, Ta at 1.7 Å", "on_the_relaxed_bare_face": "each element's outermost atom lies at a depth of 0.0 Å for As and 1.2 Å for Ta", "note": "The lattice lengths are the unstrained crystal's, and the bare levels the strained film's.", "bare_work_function_eV": 5.19}, "fit": "3 cells of TaAs₂(10-1) on 4 of ZrB₁₂(111), with [101] along [1-21], in 94.5 Å² and 228 atoms; the film is strained by +4.0% and +2.2% in the plane and −1.5% along its normal", "values": {"work_of_separation_J_per_m2": 2.05, "shortest_distance_across_A": 2.07, "contact_potential_eV": -0.17}, "standard_errors": {"contact_potential_eV": 0.06}, "definitions": {"work_of_separation_J_per_m2": "The energy to part the interface into two relaxed slabs, with the film still strained.", "shortest_distance_across_A": "The shortest distance between an atom of the substrate and one of the film.", "contact_potential_eV": "The film's work function less the substrate's, on the bare faces that join.", "standard_errors": "Rough allowances for tied endings, a field in a slab, charge in r²SCAN's bands or a semimetal's gap on the k-mesh. They aren't statistical, and leave out the method's own error."}, "search": ["the learned potential PET-MAD, with D3's dispersion, relaxed 32 placings of 2 pairs of endings, and has a work of separation of 2.37 J/m² for this one", "ZrB₁₂ ends, before relaxing and in one cell of its face, in B₃, Zr at 0.7 Å, B₃ at 1.4 Å, B₆ at 2.8 Å", "TaAs₂ ends, before relaxing and in one cell of its face, in As, As at 0.6 Å, Ta at 1.2 Å, Ta at 1.7 Å"], "other_endings": ["in the same DFT with ZrB₁₂ ending in B₆, B₃ at 1.4 Å, Zr at 2.1 Å, B₃ at 2.8 Å, which ranks 0.08 J/m² behind: contact potential −0.53 eV and work of separation 1.82 J/m², with a bare work function of 5.72 eV for ZrB₁₂ and As–B nearest across (its joined cell's furthest atom, of Ta, moved 0.86 Å)"], "bonding": "shortest distance across 2.07 Å (As–B, the film's atom first); contacts within 1.17 times their covalent radii and 0.7 Å of both atoms' shortest: As–B 10.6 per nm² at 2.07–2.26 Å, Ta–B 5.3 per nm² at 2.22–2.64 Å", "structure": {"cell_A": [[0.0, 9.049, 0.0], [-10.448, 0.0, 0.0], [0.0, 0.0, 40.32]], "symbols": "B B B B B B B B B Zr B B B B B B B B B B B B Zr B B B B B B B B B B B B Zr B B B B B B B B B B B B Zr B B B B B B B B B B B B Zr B B B B B B B B B B B B Zr B B B B B B B B B B B B Zr B B B B B B B B B B B B Zr B B B B B B B B B B B B Zr B B B B B B B B B B B B Zr B B B B B B B B B B B B Zr B B B B B B B B B B B B Zr B B B As As Ta Ta As As As As Ta Ta As As As As Ta Ta As As As As Ta Ta As As As As Ta Ta As As As As Ta Ta As As As As Ta Ta As As As As Ta Ta As As As As Ta Ta As As As As Ta Ta As As As As Ta Ta As As As As Ta Ta As As", "substrate_atoms": 156, "positions_from_the_learned_potential_A": [[-1.97, 2.88, 7.35], [-3.7, 2.79, 7.37], [-1.12, 1.42, 7.38], [-2.07, 9.01, 7.41], [-4.6, 1.37, 7.08], [-3.75, 8.94, 7.09], [-6.07, 3.58, 8.68], [-5.16, 2.0, 8.69], [-4.35, 3.52, 8.81], [-2.66, 1.49, 9.53], [-6.93, 4.02, 10.09], [-5.21, 1.03, 10.1], [-3.48, 4.02, 10.14], [-1.77, 0.0, 11.56], [-3.45, 0.0, 11.56], [-3.5, 2.99, 11.56], [-4.34, 1.54, 11.56], [-6.95, 2.99, 11.56], [-6.11, 1.54, 11.56], [-0.89, 0.51, 13.01], [-2.61, 3.5, 13.01], [-4.34, 0.51, 13.01], [-5.22, 3.02, 13.7], [-1.73, 1.0, 14.36], [-2.61, 2.51, 14.33], [-3.5, 0.99, 14.37], [-4.4, 1.5, 15.8], [-6.08, 1.52, 15.83], [-6.11, 4.52, 15.88], [-6.96, 3.04, 15.91], [-4.35, 4.48, 15.78], [-3.51, 3.02, 15.74], [-3.49, 2.06, 17.2], [-2.61, 0.55, 17.26], [-1.73, 2.06, 17.2], [-5.22, 0.01, 17.73], [-4.16, 2.54, 18.68], [-5.15, 3.98, 18.72], [-5.9, 2.29, 18.74], [-4.58, 7.41, 7.35], [-6.31, 7.32, 7.37], [-3.74, 5.95, 7.38], [-4.68, 4.48, 7.41], [-7.22, 5.9, 7.08], [-6.36, 4.42, 7.09], [-8.68, 8.1, 8.68], [-7.77, 6.52, 8.69], [-6.96, 8.04, 8.81], [-5.27, 6.01, 9.53], [-9.55, 8.55, 10.09], [-7.82, 5.55, 10.1], [-6.09, 8.55, 10.14], [-4.38, 4.52, 11.56], [-6.06, 4.52, 11.56], [-6.11, 7.51, 11.56], [-6.95, 6.06, 11.56], [-9.56, 7.51, 11.56], [-8.72, 6.06, 11.56], [-3.5, 5.04, 13.01], [-5.22, 8.03, 13.01], [-6.95, 5.04, 13.01], [-7.84, 7.54, 13.7], [-4.32, 5.55, 14.38], [-5.24, 7.05, 14.37], [-6.1, 5.5, 14.38], [-7.0, 6.04, 15.8], [-8.68, 6.04, 15.81], [-8.72, 9.02, 15.84], [-9.58, 7.56, 15.82], [-6.95, 9.02, 15.84], [-6.1, 7.56, 15.82], [-6.09, 6.51, 17.25], [-5.1, 5.0, 17.29], [-4.32, 6.62, 17.33], [-7.88, 4.56, 17.76], [-6.94, 6.89, 18.66], [-7.84, 8.42, 18.68], [-8.74, 6.9, 18.66], [-7.19, 2.88, 7.35], [-8.92, 2.79, 7.37], [-6.35, 1.42, 7.38], [-7.29, 9.01, 7.41], [-9.83, 1.37, 7.08], [-8.97, 8.94, 7.09], [-0.85, 3.58, 8.68], [-10.38, 2.0, 8.69], [-9.57, 3.52, 8.81], [-7.89, 1.49, 9.53], [-1.71, 4.02, 10.09], [-10.43, 1.03, 10.1], [-8.7, 4.02, 10.14], [-7.0, 0.0, 11.56], [-8.68, 0.0, 11.56], [-8.72, 2.99, 11.56], [-9.56, 1.54, 11.56], [-1.73, 2.99, 11.56], [-0.89, 1.54, 11.56], [-6.11, 0.51, 13.01], [-7.84, 3.5, 13.01], [-9.56, 0.51, 13.01], [0.0, 3.02, 13.7], [-6.96, 0.99, 14.38], [-7.83, 2.54, 14.41], [-8.72, 0.99, 14.38], [-9.59, 1.51, 15.83], [-0.83, 1.5, 15.8], [-0.89, 4.48, 15.78], [-1.72, 3.02, 15.74], [-9.57, 4.51, 15.87], [-8.72, 3.04, 15.9], [-8.75, 1.97, 17.38], [-7.84, 0.41, 17.33], [-6.93, 1.97, 17.39], [-0.01, 0.0, 17.73], [-9.77, 2.31, 18.74], [-0.07, 3.98, 18.71], [-1.06, 2.55, 18.68], [-9.8, 7.41, 7.35], [-1.08, 7.32, 7.37], [-8.96, 5.95, 7.38], [-9.91, 4.48, 7.41], [-1.99, 5.9, 7.08], [-1.14, 4.42, 7.09], [-3.46, 8.1, 8.68], [-2.55, 6.52, 8.69], [-1.73, 8.04, 8.81], [-0.05, 6.01, 9.53], [-4.32, 8.55, 10.09], [-2.6, 5.55, 10.1], [-0.87, 8.55, 10.14], [-9.61, 4.52, 11.56], [-0.84, 4.52, 11.56], [-0.89, 7.51, 11.56], [-1.73, 6.06, 11.56], [-4.34, 7.51, 11.56], [-3.5, 6.06, 11.56], [-8.72, 5.04, 13.01], [0.0, 8.03, 13.01], [-1.73, 5.04, 13.01], [-2.61, 7.54, 13.7], [-9.58, 5.51, 14.38], [-10.44, 7.05, 14.37], [-0.9, 5.55, 14.38], [-1.78, 6.0, 15.87], [-3.46, 6.0, 15.88], [-3.5, 9.02, 15.81], [-4.32, 7.55, 15.81], [-1.73, 9.02, 15.81], [-0.91, 7.55, 15.8], [-0.91, 6.61, 17.32], [-0.12, 5.0, 17.29], [-9.59, 6.52, 17.25], [-2.61, 4.35, 17.65], [-1.69, 7.36, 18.67], [-2.61, 8.79, 18.78], [-3.55, 7.36, 18.68], [-7.84, 6.96, 33.24], [-7.84, 3.33, 32.76], [-6.1, 5.17, 32.12], [-6.1, 8.21, 31.62], [-7.84, 1.27, 31.34], [-7.84, 6.52, 30.44], [-6.1, 3.87, 29.82], [-6.1, 0.07, 29.16], [-7.84, 2.08, 28.7], [-4.36, 5.13, 28.13], [-6.1, 7.16, 27.62], [-6.1, 3.35, 26.97], [-7.84, 0.79, 26.26], [-7.84, 6.03, 25.62], [-6.1, 8.06, 25.11], [-6.08, 2.03, 24.57], [-7.84, 4.03, 24.19], [-7.84, 0.29, 23.37], [-6.13, 6.82, 22.69], [-6.07, 2.95, 22.09], [-7.84, 4.96, 21.8], [-4.41, 7.87, 20.86], [-6.1, 1.04, 20.42], [-6.14, 5.48, 19.96], [-0.87, 6.96, 33.24], [-0.88, 3.33, 32.76], [-9.59, 5.17, 32.12], [-9.58, 8.21, 31.62], [-0.87, 1.27, 31.34], [-0.88, 6.52, 30.44], [-9.58, 3.87, 29.82], [-9.58, 0.07, 29.16], [-0.87, 2.08, 28.7], [-7.84, 5.13, 28.13], [-9.58, 7.16, 27.62], [-9.58, 3.35, 26.97], [-0.87, 0.79, 26.26], [-0.87, 6.03, 25.62], [-9.58, 8.06, 25.11], [-9.6, 2.03, 24.57], [-0.87, 4.07, 24.13], [-0.9, 0.25, 23.34], [-9.55, 6.83, 22.69], [-9.61, 2.95, 22.09], [-0.88, 5.01, 21.72], [-7.85, 8.14, 20.85], [-9.58, 1.05, 20.41], [-9.54, 5.5, 19.96], [-4.35, 6.96, 33.24], [-4.36, 3.33, 32.76], [-2.62, 5.17, 32.12], [-2.62, 8.21, 31.62], [-4.35, 1.27, 31.34], [-4.36, 6.52, 30.44], [-2.62, 3.87, 29.82], [-2.62, 0.07, 29.16], [-4.36, 2.08, 28.7], [-0.87, 5.13, 28.13], [-2.61, 7.16, 27.62], [-2.61, 3.35, 26.97], [-4.36, 0.79, 26.26], [-4.36, 6.03, 25.62], [-2.61, 8.06, 25.11], [-2.62, 2.03, 24.51], [-4.36, 4.07, 24.14], [-4.33, 0.25, 23.34], [-2.62, 6.87, 22.71], [-2.62, 3.01, 22.01], [-4.36, 5.01, 21.72], [-0.83, 7.88, 20.86], [-2.61, 1.74, 19.88], [-2.62, 5.95, 19.96]], "relaxed_positions_A": [[-1.97, 2.88, 7.35], [-3.7, 2.79, 7.37], [-1.12, 1.42, 7.38], [-2.07, 9.01, 7.41], [-4.6, 1.37, 7.08], [-3.75, 8.94, 7.09], [-6.07, 3.58, 8.68], [-5.16, 2.0, 8.69], [-4.35, 3.52, 8.81], [-2.66, 1.49, 9.53], [-6.93, 4.02, 10.09], [-5.21, 1.03, 10.1], [-3.48, 4.02, 10.14], [-1.77, 0.0, 11.56], [-3.45, 0.0, 11.56], [-3.5, 2.99, 11.56], [-4.34, 1.54, 11.56], [-6.95, 2.99, 11.56], [-6.11, 1.54, 11.56], [-0.89, 0.51, 13.01], [-2.61, 3.5, 13.01], [-4.34, 0.51, 13.01], [-5.22, 3.02, 13.7], [-1.72, 1.0, 14.39], [-2.61, 2.52, 14.36], [-3.51, 1.0, 14.39], [-4.39, 1.5, 15.85], [-6.07, 1.51, 15.85], [-6.11, 4.5, 15.84], [-6.96, 3.04, 15.89], [-4.34, 4.49, 15.8], [-3.5, 3.04, 15.79], [-3.5, 2.09, 17.26], [-2.61, 0.56, 17.3], [-1.74, 2.09, 17.27], [-5.27, -0.01, 17.79], [-4.17, 2.63, 18.72], [-5.21, 4.03, 18.7], [-5.93, 2.34, 18.73], [-4.58, 7.41, 7.35], [-6.31, 7.32, 7.37], [-3.74, 5.95, 7.38], [-4.68, 4.48, 7.41], [-7.22, 5.9, 7.08], [-6.36, 4.42, 7.09], [-8.68, 8.1, 8.68], [-7.77, 6.52, 8.69], [-6.96, 8.04, 8.81], [-5.27, 6.01, 9.53], [-9.55, 8.55, 10.09], [-7.82, 5.55, 10.1], [-6.09, 8.55, 10.14], [-4.38, 4.52, 11.56], [-6.06, 4.52, 11.56], [-6.11, 7.51, 11.56], [-6.95, 6.06, 11.56], [-9.56, 7.51, 11.56], [-8.72, 6.06, 11.56], [-3.5, 5.04, 13.01], [-5.22, 8.03, 13.01], [-6.95, 5.04, 13.01], [-7.84, 7.54, 13.7], [-4.34, 5.53, 14.37], [-5.23, 7.05, 14.37], [-6.11, 5.51, 14.38], [-7.0, 6.03, 15.82], [-8.68, 6.03, 15.82], [-8.72, 9.02, 15.84], [-9.56, 7.57, 15.81], [-6.95, 9.02, 15.84], [-6.12, 7.56, 15.81], [-6.1, 6.54, 17.25], [-5.18, 4.99, 17.28], [-4.34, 6.56, 17.29], [-7.82, 4.48, 17.81], [-6.94, 6.92, 18.66], [-7.84, 8.45, 18.71], [-8.74, 6.92, 18.66], [-7.19, 2.88, 7.35], [-8.92, 2.79, 7.37], [-6.35, 1.42, 7.38], [-7.29, 9.01, 7.41], [-9.83, 1.37, 7.08], [-8.97, 8.94, 7.09], [-0.85, 3.58, 8.68], [-10.38, 2.0, 8.69], [-9.57, 3.52, 8.81], [-7.89, 1.49, 9.53], [-1.71, 4.02, 10.09], [-10.43, 1.03, 10.1], [-8.7, 4.02, 10.14], [-7.0, 0.0, 11.56], [-8.68, 0.0, 11.56], [-8.72, 2.99, 11.56], [-9.56, 1.54, 11.56], [-1.73, 2.99, 11.56], [-0.89, 1.54, 11.56], [-6.11, 0.51, 13.01], [-7.84, 3.5, 13.01], [-9.56, 0.51, 13.01], [0.0, 3.02, 13.7], [-6.95, 0.99, 14.39], [-7.83, 2.53, 14.41], [-8.72, 0.99, 14.39], [-9.61, 1.51, 15.84], [-0.84, 1.5, 15.85], [-0.89, 4.49, 15.8], [-1.73, 3.04, 15.79], [-9.57, 4.5, 15.84], [-8.72, 3.04, 15.89], [-8.75, 1.98, 17.38], [-7.84, 0.42, 17.34], [-6.92, 1.98, 17.38], [0.03, -0.01, 17.78], [-9.75, 2.34, 18.73], [-0.02, 4.03, 18.71], [-1.06, 2.62, 18.72], [-9.8, 7.41, 7.35], [-1.08, 7.32, 7.37], [-8.96, 5.95, 7.38], [-9.91, 4.48, 7.41], [-1.99, 5.9, 7.08], [-1.14, 4.42, 7.09], [-3.46, 8.1, 8.68], [-2.55, 6.52, 8.69], [-1.73, 8.04, 8.81], [-0.05, 6.01, 9.53], [-4.32, 8.55, 10.09], [-2.6, 5.55, 10.1], [-0.87, 8.55, 10.14], [-9.61, 4.52, 11.56], [-0.84, 4.52, 11.56], [-0.89, 7.51, 11.56], [-1.73, 6.06, 11.56], [-4.34, 7.51, 11.56], [-3.5, 6.06, 11.56], [-8.72, 5.04, 13.01], [0.0, 8.03, 13.01], [-1.73, 5.04, 13.01], [-2.61, 7.54, 13.7], [-9.56, 5.51, 14.38], [-10.44, 7.05, 14.38], [-0.89, 5.53, 14.37], [-1.77, 6.03, 15.83], [-3.45, 6.03, 15.84], [-3.5, 9.03, 15.84], [-4.34, 7.56, 15.82], [-1.73, 9.03, 15.84], [-0.88, 7.56, 15.82], [-0.89, 6.56, 17.29], [-0.05, 4.99, 17.28], [-9.58, 6.54, 17.25], [-2.63, 4.48, 17.73], [-1.72, 7.28, 18.56], [-2.62, 8.7, 18.74], [-3.51, 7.28, 18.56], [-7.84, 7.16, 33.32], [-7.84, 3.53, 32.84], [-6.1, 5.37, 32.2], [-6.1, 8.41, 31.7], [-7.83, 1.46, 31.42], [-7.84, 6.71, 30.52], [-6.1, 4.06, 29.91], [-6.1, 0.27, 29.24], [-7.84, 2.28, 28.78], [-4.35, 5.33, 28.21], [-6.09, 7.36, 27.7], [-6.09, 3.55, 27.05], [-7.84, 0.99, 26.34], [-7.84, 6.23, 25.7], [-6.09, 8.26, 25.19], [-6.09, 2.22, 24.65], [-7.83, 4.23, 24.25], [-7.84, 0.46, 23.45], [-6.06, 7.05, 22.67], [-6.06, 3.11, 22.14], [-7.84, 5.09, 21.84], [-3.96, 8.4, 20.91], [-6.07, 1.15, 20.45], [-6.18, 5.5, 19.97], [-0.87, 7.16, 33.32], [-0.87, 3.53, 32.84], [-9.58, 5.37, 32.2], [-9.58, 8.41, 31.7], [-0.87, 1.46, 31.42], [-0.87, 6.71, 30.52], [-9.58, 4.06, 29.91], [-9.58, 0.27, 29.24], [-0.87, 2.28, 28.78], [-7.84, 5.33, 28.21], [-9.58, 7.36, 27.7], [-9.58, 3.55, 27.05], [-0.87, 0.99, 26.34], [-0.87, 6.23, 25.7], [-9.58, 8.26, 25.19], [-9.59, 2.22, 24.65], [-0.85, 4.27, 24.21], [-0.9, 0.48, 23.44], [-9.61, 7.05, 22.67], [-9.61, 3.11, 22.14], [-0.86, 5.2, 21.78], [-7.84, 8.25, 20.92], [-9.61, 1.15, 20.45], [-9.49, 5.5, 19.97], [-4.35, 7.16, 33.32], [-4.36, 3.53, 32.84], [-2.62, 5.37, 32.2], [-2.61, 8.41, 31.7], [-4.35, 1.46, 31.42], [-4.36, 6.71, 30.52], [-2.61, 4.06, 29.91], [-2.61, 0.27, 29.24], [-4.36, 2.28, 28.78], [-0.87, 5.33, 28.21], [-2.61, 7.36, 27.7], [-2.61, 3.55, 27.05], [-4.35, 0.99, 26.34], [-4.35, 6.23, 25.7], [-2.61, 8.26, 25.19], [-2.61, 2.24, 24.64], [-4.38, 4.27, 24.21], [-4.32, 0.48, 23.44], [-2.62, 7.0, 22.86], [-2.61, 3.25, 22.15], [-4.36, 5.2, 21.78], [-1.23, 8.37, 20.91], [-2.62, 1.82, 20.15], [-2.62, 6.19, 20.13]], "largest_force_eV_per_A": 0.079}, "notes_on_the_results": {"warnings": ["TaAs₂ has few states at its Fermi level, which its faces, strain or doping can therefore move, and it's calculated without spin–orbit coupling. On this k-mesh its slab shows a gap of 0.13 eV, within which that level is unsure, and the standard errors allow half of it."]}, "run_times": ["structure search with the learned potential PET-MAD and D3 (228 atoms): 676 s on 16 vCPUs (AMD EPYC).", "r²SCAN+rVV10 relaxation of a slab in our DFT code, 7 runs (72 to 228 atoms): 78 to 2,147 s each on 16 vCPUs (AMD EPYC, Intel Xeon).", "r²SCAN+rVV10 single point of a slab in our DFT code, 2 runs (228 atoms): 418 to 636 s each on 60 vCPUs (AMD EPYC, Intel Xeon).", "r²SCAN+rVV10 single point of a slab in our DFT code, 3 runs (72 to 156 atoms): 195 to 233 s each on 16 vCPUs (AMD EPYC, Intel Xeon)."]}